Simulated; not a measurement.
{"formula": "SrAl2SiS6", "space_group": "C2/c", "property": "effective masses", "method": {"name": "r²SCAN+rVV10 without spin–orbit coupling or phonons, as the bare bands' conductivity masses, averaged over each edge's carriers at 300 K", "program": "The DFT code and BoltzTraP2 26.3.1", "known_error": "In our tests against HSE06 with spin–orbit coupling, r²SCAN's mean masses were 8% off for the electrons of 12 semiconductors and 13% off for the holes of nine, which were mostly too light."}, "notes": ["A carrier's mass is the harmonic mean over directions.", "The distance to the next band is the least at one k-point, among the states within 0.1 eV of the edge.", "Coordinates of k are in the reciprocal axes of the conventional cell.", "The remaining notes are on the crystal's structure and ground state.", "The gap in r²SCAN+rVV10 is typically 20 to 30% too narrow, by our tests."], "structure": {"cell": {"a": 12.425, "b": 13.017, "c": 6.716, "beta": 115.27}, "sites": [["Sr", "4e", 0, 0.1463, 0.25], ["Al", "8f", 0.2349, 0.0854, 0.8668], ["Si", "4e", 0, 0.6962, 0.25], ["S", "8f", 0.0745, 0.3837, 0.0545], ["S", "8f", 0.1397, 0.2312, 0.6952], ["S", "8f", 0.1589, 0.0333, 0.0946]], "relaxed_in": "r²SCAN+rVV10", "starting_structure": "a calculated one from the Alexandria database"}, "values": {"electron_mass_mₑ": 1.1, "electron_masses_by_direction_mₑ": {"at 2° from the normal to the bc plane": 0.61, "along b": 1.4, "at 2° from c": 2.4}, "electron_density_of_states_mass_mₑ": 1.2, "effective_density_of_conduction_states_at_300_K_per_cm3": 3.4e+19, "conduction_bottom_at": "zone-boundary point k = (0, 1, 0)", "distance_to_the_next_conduction_band_eV": 0.47, "hole_mass_mₑ": 1.1, "hole_masses_by_direction_mₑ": {"at 6° from the normal to the bc plane": 0.7, "along b": 0.93, "at 6° from c": 4.4}, "hole_density_of_states_mass_mₑ": 1.3, "effective_density_of_valence_states_at_300_K_per_cm3": 3.6e+19, "valence_top_at": "zone-boundary point k = (0, 1, 0)", "distance_to_the_next_valence_band_eV": 0.48}, "ground_state": {"method": "r²SCAN+rVV10", "program": "dft", "energy_above_hull_meV_per_atom": 81, "magnetic_order": "none"}, "run_times": {"this_property": ["r²SCAN+rVV10 single point with band energies, 5 runs (20 atoms, 24 k-points): from 9 s (bands at 39 k-points) to 24 s (bands at 254 k-points) on 16 vCPUs (AMD EPYC), summing to 93 s.", "BoltzTraP2, band interpolation and Boltzmann transport (20 atoms, 4 bands, 523 irreducible k-points): 5 s on 4 vCPUs (AMD EPYC).", "Together these used 25 vCPU-minutes."]}}